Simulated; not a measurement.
{"formula": "C17H19NO3", "space_group": "P2_1", "property": "effective masses", "method": {"name": "r²SCAN+rVV10 without spin–orbit coupling or phonons, as the bare bands' conductivity masses, averaged over each edge's carriers at 300 K", "program": "The DFT code and BoltzTraP2 26.3.1"}, "notes": ["A carrier's mass is the harmonic mean over directions.", "The distance to the next band is the least at one k-point, among the states within 0.1 eV of the edge.", "A density-of-states mass gives the effective density of states at 300 K, and can lie under the conductivity mass where a band isn't parabolic.", "Values are capped at 50 mₑ. A heavier mass is only rough, and the interpolation's noise can make it far too light.", "Coordinates of k are in the reciprocal axes of the conventional cell.", "The remaining notes are on the crystal's structure and ground state.", "In a crystal of molecules, the gap in r²SCAN+rVV10 was typically 35 to 45% narrower than by G₀W₀ in our tests."], "structure": {"cell": {"a": 9.866, "b": 6.352, "c": 11.475, "beta": 104.09}, "sites": [["C", "2a", -0.0041, 0, 0.3745], ["C", "2a", -0.0043, 0.8999, 0.72], ["C", "2a", 0.1112, 0.2576, 0.2786], ["C", "2a", 0.1065, 0.0563, 0.3255], ["C", "2a", 0.1107, 0.6424, 0.6213], ["C", "2a", 0.1058, 0.8429, 0.6704], ["C", "2a", 0.1232, 0.8433, 0.0494], ["C", "2a", 0.2097, 0.4879, 0.9459], ["C", "2a", 0.2233, 0.5812, 0.5601], ["C", "2a", 0.242, 0.2908, 0.9027], ["C", "2a", 0.2781, 0.5583, 0.0585], ["C", "2a", 0.3404, 0.1639, 0.9736], ["C", "2a", 0.3529, 0.4799, 0.6413], ["C", "2a", 0.3872, 0.4359, 0.1348], ["C", "2a", 0.4121, 0.2316, 0.0899], ["C", "2a", 0.4459, 0.3882, 0.5633], ["C", "2a", 0.5013, 0.088, 0.1657], ["H", "2a", -0.0066, 0.8445, 0.4132], ["H", "2a", -0.0093, 0.0575, 0.7554], ["H", "2a", 0.0335, 0.74, 0.0465], ["H", "2a", 0.1156, 0.9827, 0.1022], ["H", "2a", 0.1241, 0.8904, 0.9581], ["H", "2a", 0.1291, 0.5831, 0.8889], ["H", "2a", 0.1987, 0.3044, 0.2428], ["H", "2a", 0.1806, 0.4689, 0.4884], ["H", "2a", 0.191, 0.9466, 0.326], ["H", "2a", 0.1872, 0.9563, 0.6665], ["H", "2a", 0.1856, 0.2411, 0.814], ["H", "2a", 0.258, 0.7181, 0.5168], ["H", "2a", 0.3244, 0.3529, 0.6952], ["H", "2a", 0.3635, 0.009, 0.9435], ["H", "2a", 0.3886, 0.2528, 0.5149], ["H", "2a", 0.4241, 0.7194, 0.3147], ["H", "2a", 0.4479, 0.7846, 0.6988], ["H", "2a", 0.4558, 0.5051, 0.4959], ["H", "2a", 0.4872, 0.4294, 0.8661], ["O", "2a", 0.2496, 0.7414, 0.1085], ["O", "2a", 0.4193, 0.8349, 0.3713], ["O", "2a", 0.4544, 0.503, 0.2379], ["N", "2a", 0.4291, 0.6338, 0.7252]], "relaxed_in": "r²SCAN+rVV10", "starting_structure": "a measured one from the Crystallography Open Database"}, "values": {"electron_mass_mₑ": 24, "electron_masses_by_direction_mₑ": {"along a": 15, "along b": 21, "normal to the ab plane": "over 50"}, "electron_density_of_states_mass_mₑ": 16, "effective_density_of_conduction_states_at_300_K_per_cm3": 1.6e+21, "conduction_bottom_at": "zone-boundary point k = (0.5, 0, 0)", "distance_to_the_next_conduction_band_eV": 0.0, "hole_mass_mₑ": 18, "hole_masses_by_direction_mₑ": {"along b": 6.3, "at 20° from c": "over 50", "at 20° from the normal to the bc plane": "over 50"}, "hole_density_of_states_mass_mₑ": 16, "effective_density_of_valence_states_at_300_K_per_cm3": 1.6e+21, "valence_top_at": "zone-boundary point k = (0.5, 0.5, −0.5)", "distance_to_the_next_valence_band_eV": 0.0}, "ground_state": {"method": "r²SCAN+rVV10", "program": "dft", "energy_above_hull_meV_per_atom": 182, "magnetic_order": "none"}, "notes_on_the_results": {"notes": ["Electrons, whose edge lies at the zone-boundary point k = (0.5, 0, 0): 15.2 mₑ along a, 20.7 along b and 99 normal to the ab plane, with a harmonic mean of 24.1. Their density-of-states mass, with all bands and valleys, is 15.6 mₑ. At the edge's own wavevector, the next band lies 0.14 eV higher. Among the states within 0.1 eV of the edge, that vertical distance falls to zero.", "Holes, whose edge lies at the zone-boundary point k = (0.5, 0.5, −0.5): 6.32 mₑ along b, 230 at 20° from c and 330 at 20° from the normal to the bc plane, with a harmonic mean of 18.1. Their density-of-states mass, with all bands and valleys, is 15.7 mₑ. Two bands meet at the edge, to within 5 meV."], "on_the_method": {"known_error": "We have no test on crystals of molecules or on bands as narrow as its electrons' and holes', whose masses depend strongly on the functional, and whose real carriers often hop as small polarons."}}, "run_times": {"this_property": ["r²SCAN+rVV10 single point with band energies, 6 runs (80 atoms, 18 k-points): from 11 s (bands at 5 k-points) to 97 s (bands at 320 k-points) on 16 vCPUs, summing to 4.8 min.", "BoltzTraP2, band interpolation and Boltzmann transport (80 atoms, 4 bands, 160 irreducible k-points): 2 s on 4 vCPUs (AMD EPYC).", "Together these used 78 vCPU-minutes."]}}